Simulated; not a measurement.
{"formula": "Cs2SiS3", "space_group": "C2/m", "property": "large polarons", "method": {"name": "r²SCAN+rVV10, by Fröhlich's model and Feynman's solution of it, from the band masses, the Born charges and the vibrations at Γ, with the response to a field in r²SCAN", "program": "dft", "known_error": "In our tests on six simple semiconductors and halides, the electrons' coupling lay within 20% of the value that follows from measurements in five (listed by Devreese, arXiv:cond-mat/0004497) and was half of it in CuCl (whose measured phonon we took from memory), and holes, edges of d or f bands and compounds of Pb, Bi or Po weren't tested."}, "notes": ["Masses are in electron masses, at the polar phonons' energy from each band edge, and α is the Fröhlich coupling. The model leaves out short-range forces, which can trap a carrier whatever its α.", "Here k is in the reciprocal vectors of the cell that is given.", "The remaining notes are on the crystal's structure and ground state.", "The gap in r²SCAN+rVV10 is typically 20 to 30% too narrow, by our tests."], "structure": {"cell": {"a": 13.57, "b": 7.123, "c": 9.83, "beta": 124.89}, "sites": [["Cs", "4i", 0.0782, 0, 0.3569], ["Cs", "4i", 0.2979, 0, 0.1865], ["Si", "4i", 0.3881, 0, 0.8252], ["S", "4g", 0, 0.2734, 0], ["S", "4i", 0.2186, 0, 0.7796], ["S", "4i", 0.392, 0, 0.6174]], "relaxed_in": "r²SCAN+rVV10", "starting_structure": "a calculated one from the Materials Project"}, "values": {"electron_frohlich_coupling": 5.96, "electron_polaron_binding_meV": null, "electron_polaron_mass_m_e": null, "hole_frohlich_coupling": null, "hole_polaron_binding_meV": null, "hole_polaron_mass_m_e": null, "mean_longitudinal_polar_phonon_meV": 20}, "ground_state": {"method": "r²SCAN+rVV10", "program": "dft", "energy_above_hull_meV_per_atom": 0, "magnetic_order": "none"}, "notes_on_the_results": {"notes": ["ε∞ is 3.37 and ε₀ is 6.68, and 1/ε∞ − 1/ε₀, as a mean over directions, is 0.147. The longitudinal polar modes that screen most lie between 9 and 66 meV. One mean stands for them only roughly.", "Electrons, at the zone-boundary point k = (1, 0, −0.5): the conductivity mass is 1.7, and α uses ⟨√m⟩² = 2.0. Summed over the polar modes, α is 5.96, and with a mean phonon of 20 meV the length √(ħ/2mω) is 9.7 Å. The polaron is bound by 131 meV, and its mass is 27. With the band's anisotropy, the coupling is taken to add to the polaron's mass as α = 7.15 would in a round band. By direction and band, the masses run from about 0.75 to 4.4 or more, so one mass stands for them only roughly. The polaron's binding and mass count as no value, since so strongly coupled a carrier may well trap itself and hop, which a large polaron's model doesn't describe.", "Holes, at Γ: the conductivity mass is 1.9, and α uses ⟨√m⟩² = 2.0. Summed over the polar modes, α is 5.78, and with a mean phonon of 20 meV the length √(ħ/2mω) is 9.6 Å. The polaron is bound by 131 meV, and its mass is 15. The polaron's binding and mass are unsure, since so strongly coupled a carrier may well trap itself and hop, which a large polaron's model doesn't describe. None of these numbers for the holes counts as a value, since in r²SCAN+rVV10 another valley at a point near k = (0.93, 0, −0.24), or a flat stretch of the band, lies within 0.05 eV of their edge, and the model leaves that out."]}, "run_times": {"this_property": ["r²SCAN+rVV10 finite-difference Γ-point phonons with their ground state (12 atoms, 30 k-points): 3.8 min on 4 vCPUs (Intel Xeon 6975P-C).", "r²SCAN DFPT permittivity and Born charges with their ground state (12 atoms, 30 k-points, further k-points of its own for the field's response): 24 s on 4 vCPUs (AMD EPYC 9R45).", "r²SCAN+rVV10 single point with band energies, 2 runs (12 atoms, 30 k-points, bands at 105 k-points): 11 to 12 s each on 16 vCPUs (AMD EPYC).", "r²SCAN+rVV10 single point with band energies, 2 runs (12 atoms, 30 k-points, bands at 11 k-points): 12 to 14 s each on 4 vCPUs (AMD EPYC).", "Together these used 25 vCPU-minutes."]}}